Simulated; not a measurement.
{"formula": "Ca3Rh2Ga9", "space_group": "Immm", "property": "optical response and colour of a metal", "method": {"name": "r²SCAN", "program": "dft", "known_error": "In our tests on 21 metals, its reflectance near 633 nm missed the measured one by 4 percentage points in the median, but by 19 to 28 in copper, TiN and AuAl₂, and in an earlier test by 38 in VN."}, "notes": ["The spectrum is that of independent particles, without local fields or spin–orbit coupling. The free electrons' damping isn't calculated, but taken as 0.1 eV. The transitions between bands are smeared by 0.1 eV, and their lifetimes, which would smooth peaks and dips, are left out.", "A reflectance is a flat surface's at normal incidence, and the colour is that of its mirror reflection in daylight. They and ε are means over polarisations. The film is free-standing and has that mean ε, and the sunlight is AM1.5G. The sphere is far smaller than the wavelength, and a value for a range is a mean over photon energy.", "The lowest plasmon is taken as the first energy at which ε₁ rises through zero with an ε₂ under 2, or under 5 if that zero is sharp. The strongest peak of energy loss can lie far higher. Over 8 eV ε₁ often grazes zero, so the plasmon can be many eV wide, and another zero could have counted. Its energy hasn't been tested against measurement."], "structure": {"cell": {"a": 4.217, "b": 9.612, "c": 12.519}, "sites": [["Ca", "2a", 0, 0, 0], ["Ca", "4i", 0, 0, 0.3036], ["Rh", "4h", 0, 0.1919, 0.5], ["Ga", "2d", 0.5, 0, 0.5], ["Ga", "8l", 0, 0.2827, 0.1287], ["Ga", "8l", 0, 0.3615, 0.3395]], "relaxed_in": "r²SCAN", "starting_structure": "a calculated one from the Alexandria database"}, "values": {"unscreened_plasma_energy_of_free_electrons_eV": 3.55, "least_unscreened_plasma_energy_over_polarisations_eV": 2.74, "polarisation_of_plasmon_and_onset": "along a", "lowest_plasmon_eV": 14.34, "interband_onset_eV": null, "reflectance_percent": {"450 nm": 52, "550 nm": 56, "633 nm": 57, "650 nm": 57}, "permittivity_at_633_nm": {"ε1": -1.1, "ε2": 23}, "interband_ε2": {"0.5 eV": 50, "0.75 eV": 35, "1 eV": 33, "1.25 eV": 31, "1.5 eV": 25, "2 eV": 22, "3 eV": 15, "5 eV": 7.9}, "plasmonic_quality_−ε1/ε2_at_633_nm": 0.05, "colour_CIELAB": {"L*": 80, "a*": -1, "b*": 4, "C*": 4}, "sunlight_absorbed_by_an_opaque_piece_percent": 42, "daylight_through_a_10_nm_film_percent": 21, "width_of_hyperbolic_range_eV": 0.0, "absorption_of_a_small_sphere_in_water_um2_per_um3": {"400 to 700 nm": 15, "700 to 1350 nm": 5.0}, "mean_interband_ε2_from_800_to_2500_nm": 33}, "ground_state": {"method": "r²SCAN", "program": "dft", "energy_above_hull_meV_per_atom": 43, "magnetic_order": "none"}, "notes_on_the_results": {"notes": ["The free electrons' plasma energy is 3.55 eV (4.0 along a, 3.7 along b and 2.7 along c). The plasmon is given for light polarised along a, where the crystal conducts best. That polarisation's ε₁ first rises through zero at 0.95 eV, but with an ε₂ of 37 that is too damped to count as a plasmon. The lowest zero that is sharp, or has little loss, is the plasmon at 14.34 eV.", "For light polarised along a, the ε₂ of the transitions between bands is already over 1 at 0.3 eV, the lowest energy that is looked at, so no onset is given. A clear window, in which it stays under 1 just above the plasmon, is looked for only where the plasmon lies under 5 eV.", "At 633 nm, by axis, ε is 0.60 + 19i along a, −2.7 + 25i along b and −1.2 + 25i along c. Depending on the polarisation, it reflects 52% along a, 59% along b and 58% along c, a contrast of 7 points.", "The absorption of a small sphere of it in water has no strong, clear peak between 0.5 and 5 eV, but rises to 67 μm² per μm³ by 5 eV. The sphere's plasmon needs ε₁ near −3.5 and a small ε₂.", "From 0.46 eV to 1.89 eV, ε₁ is negative for one polarisation and positive for another, and that is the widest of several such stretches. But to count as hyperbolic it has to be larger in size than ε₂ in both, and no such range is 0.05 eV wide. Within that stretch it comes nearest at 0.84 eV, where ε is −5.3 + 36i along a, −17 + 29i along b and 14 + 41i along c."]}, "run_times": {"this_property": ["r²SCAN single point with independent-particle optics (14 atoms, 288 k-points, 144-point k-mesh for the optics, 192 bands, k·p interpolation between the k-points): 2.4 min on 4 vCPUs (AMD EPYC)."]}}